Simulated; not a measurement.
{"material": "amorphous Sn₄₆Ga₃₈In₁₆ oxide", "family": "amorphous oxide semiconductors", "design": {"base": "Sn", "second": "Ga", "second_percent": 38, "third": "In", "third_percent": 16, "fourth": null, "fourth_percent": 0}, "nominal_atomic_percent": {"Ga": 13.92, "In": 5.86, "O": 63.37, "Sn": 16.85}, "method": "One cell of this glass, which learned potentials quenched from the melt and DFT then relaxed. One cell's values scatter about the glass's. Springs kept the hot anions from pairing. So fast a quench leaves more disorder than a real glass has, and the composition may really crystallise or unmix. VASP then calculated the cells in r²SCAN+rVV10 at one k-point, without spin. A cell counts as relaxed if no force is over 0.15 eV/Å. A learned potential proposes how the ions follow a strain or a field, and directions in which it slides are pinned. That can leave one cell's modulus a fifth too high. The moduli are Voigt's averages, an upper bound. Neighbours are counted within 1.32 times the cation's usual distance to its three nearest anions, and their means are over the cations. The mean bond length averages each kind of bond's median. The formation energy is from the elements' crystals and molecules, whose runs had their own cutoff and k-meshes, with no correction. The electrons' responses are plain r²SCAN's. The spectrum is of independent electrons on a finer mesh, with the empty bands raised by HSE06's shift. Tauc's line is fitted where α is 30,000 to 200,000 per cm, and no gap is given where it ends well below the cells' lowest transitions. The index is at 633 nm, from ε∞ in a finite field, with that spectrum's dispersion.", "check_against_measurements": {"summary": "Against measurements on dense films and bulk glasses of oxides and oxynitrides, this method's mean error, and its root-mean-square error in a change, were: density 1% low and 5% (45 cases); Young's modulus 18% low and 21% (29 cases); index 1% high and 3% (34 cases); dielectric constant κ 3% low and 37% (76 cases); Tauc gap 13% low and 23% (31 cases, and 1 with no value). Over amorphous materials of all sorts, they were 1% high and 2% for 50 bond lengths, and 1% high and 13% for 53 coordination numbers. No formation energy or thermal conductivity was compared.", "properties": {"density": {"bar": "met", "least_change_taken_as_resolved": "12%"}, "Young's modulus": {"bar": "missed, with an error in a change of 21% (23% among films), against a bar of 11% and 64% for predicting no change", "least_change_taken_as_resolved": "26%"}, "refractive index": {"bar": "missed, with an error in a change of 4.1% among films, against a bar of 3.5% and 19% for predicting no change", "least_change_taken_as_resolved": "7%"}, "dielectric constant κ": {"bar": "missed, with an error in a change of 37% (45% among films), against a bar of 15% and 90% for predicting no change", "least_change_taken_as_resolved": "57%"}, "mean bond length": {"bar": "missed, with an error in a change of 2.7% among films, against a bar of 2% and 22% for predicting no change", "least_change_taken_as_resolved": "4%"}, "mean coordination number": {"bar": "missed, with an error in a change of 13% (15% among films), against a bar of 10% and 69% for predicting no change", "least_change_taken_as_resolved": "17%"}}}, "atoms_in_the_cell": {"Ga": 14, "In": 6, "O": 64, "Sn": 17}, "density_g_per_cm3": 6.126, "mean_coordination": 5.216, "mean_bond_length_angstrom": 2.021, "formation_energy_ev_per_atom": -1.785, "failures": ["It gave no elastic constants. They came out unstable, which this method's noise can cause."], "structure_from_the_learned_potential": {"cubic_cell_side_angstrom": 10.88, "positions_angstrom": {"Ga": [[9.247, 1.881, 8.195], [7.144, 6.952, 2.935], [7.974, 5.112, 6.709], [0.282, 10.352, 1.116], [1.758, 1.865, 2.716], [7.849, 3.041, 10.85], [4.253, 7.341, 4.487], [0.004, 0.078, 4.345], [8.826, 10.739, 10.08], [10.659, 7.943, 9.703], [2.4, 5.348, 2.222], [10.712, 7.088, 6.912], [10.348, 10.452, 7.1], [4.107, 7.609, 7.882]], "In": [[1.239, 7.916, 3.624], [9.815, 5.101, 1.72], [2.001, 9.786, 8.641], [10.274, 4.773, 9.251], [4.878, 1.699, 3.584], [1.493, 2.211, 7.257]], "O": [[4.477, 1.611, 1.375], [1.934, 7.211, 1.781], [4.35, 5.921, 8.895], [4.518, 3.135, 5.467], [5.602, 8.764, 8.236], [0.628, 5.464, 2.933], [6.51, 6.767, 10.387], [7.28, 1.905, 4.191], [7.305, 8.369, 1.685], [5.45, 3.648, 2.93], [7.933, 10.029, 8.417], [8.98, 7.546, 6.411], [6.378, 0.072, 2.558], [3.654, 5.404, 0.76], [8.819, 10.647, 4.03], [0.733, 6.76, 5.302], [3.993, 10.059, 0.048], [2.906, 0.878, 3.862], [3.501, 3.108, 10.334], [5.993, 7.534, 4.158], [8.046, 1.655, 9.62], [9.008, 0.96, 6.541], [3.296, 5.804, 3.898], [9.432, 3.902, 0.088], [5.936, 3.832, 7.798], [3.235, 9.255, 7.049], [8.26, 4.538, 8.531], [0.407, 6.493, 8.558], [6.292, 1.069, 7.27], [0.078, 1.614, 3.41], [8.828, 7.451, 9.016], [8.959, 7.239, 3.472], [3.282, 1.166, 6.815], [10.206, 0.365, 8.823], [9.854, 5.164, 6.448], [6.213, 3.896, 10.71], [1.173, 9.158, 10.75], [6.71, 6.39, 7.405], [1.128, 4.766, 10.453], [1.978, 0.87, 9.147], [1.519, 3.806, 5.458], [0.877, 0.478, 6.132], [2.916, 7.962, 9.337], [3.067, 8.795, 4.34], [4.512, 8.139, 1.733], [7.305, 9.371, 5.87], [0.406, 9.692, 2.879], [7.595, 5.398, 2.095], [7.757, 2.615, 1.776], [10.654, 3.028, 8.062], [6.859, 10.296, 10.681], [3.899, 6.601, 6.261], [5.242, 0.164, 4.981], [9.553, 9.148, 10.763], [2.957, 3.828, 7.709], [9.516, 0.472, 0.994], [7.14, 4.845, 5.146], [10.514, 9.416, 5.414], [9.94, 6.652, 0.324], [4.743, 1.193, 9.235], [0.197, 8.887, 7.945], [2.656, 3.446, 2.326], [1.645, 0.826, 1.132], [9.457, 4.024, 3.567]], "Sn": [[3.337, 4.702, 5.678], [5.699, 9.634, 1.294], [10.846, 4.856, 4.763], [3.325, 10.531, 5.468], [7.516, 8.185, 7.669], [4.719, 2.402, 7.436], [2.995, 8.24, 0.449], [3.226, 1.109, 10.698], [8.795, 8.663, 4.736], [7.407, 3.879, 3.489], [6.051, 10.668, 8.864], [8.22, 0.854, 2.478], [8.187, 7.581, 0.064], [4.601, 3.627, 1.113], [2.847, 4.854, 9.625], [6.31, 5.248, 9.121], [7.219, 0.483, 5.62]]}}, "structure_relaxed_by_dft": {"cubic_cell_side_angstrom": 10.846, "positions_angstrom": {"Ga": [[9.217, 1.876, 8.163], [7.133, 6.908, 2.94], [7.941, 5.105, 6.695], [0.267, 10.298, 1.093], [1.706, 1.871, 2.699], [7.818, 3.028, 10.791], [4.244, 7.337, 4.443], [10.837, 0.068, 4.333], [8.813, 10.697, 10.051], [10.656, 7.894, 9.7], [2.377, 5.344, 2.196], [10.694, 7.064, 6.906], [10.305, 10.402, 7.076], [4.103, 7.594, 7.842]], "In": [[1.198, 7.886, 3.627], [9.8, 5.045, 1.709], [1.996, 9.756, 8.625], [10.248, 4.754, 9.249], [4.841, 1.713, 3.561], [1.49, 2.197, 7.239]], "O": [[4.472, 1.62, 1.365], [1.908, 7.206, 1.779], [4.337, 5.898, 8.847], [4.507, 3.137, 5.432], [5.585, 8.772, 8.206], [0.617, 5.439, 2.932], [6.477, 6.78, 10.35], [7.273, 1.926, 4.195], [7.302, 8.347, 1.713], [5.416, 3.673, 2.923], [7.946, 10.0, 8.381], [8.945, 7.49, 6.398], [6.39, 0.105, 2.543], [3.65, 5.43, 0.742], [8.77, 10.589, 4.017], [0.754, 6.706, 5.302], [3.98, 10.028, 0.097], [2.861, 0.9, 3.854], [3.478, 3.125, 10.291], [6.01, 7.546, 4.175], [7.973, 1.626, 9.562], [8.979, 0.954, 6.505], [3.307, 5.785, 3.858], [9.445, 3.811, 0.102], [5.946, 3.828, 7.745], [3.207, 9.216, 7.018], [8.234, 4.525, 8.542], [0.462, 6.442, 8.546], [6.264, 1.065, 7.224], [0.0, 1.611, 3.377], [8.807, 7.431, 9.002], [8.972, 7.176, 3.466], [3.279, 1.163, 6.795], [10.197, 0.366, 8.801], [9.823, 5.117, 6.448], [6.182, 3.9, 10.668], [1.191, 9.119, 10.71], [6.67, 6.379, 7.387], [1.122, 4.774, 10.495], [1.971, 0.881, 9.112], [1.512, 3.756, 5.406], [0.885, 0.459, 6.088], [2.924, 7.923, 9.321], [3.036, 8.779, 4.309], [4.516, 8.1, 1.781], [7.28, 9.335, 5.875], [0.392, 9.662, 2.865], [7.578, 5.374, 2.055], [7.69, 2.613, 1.758], [10.633, 3.025, 8.058], [6.851, 10.208, 10.643], [3.896, 6.587, 6.22], [5.209, 0.147, 4.936], [9.549, 9.113, 10.772], [2.931, 3.842, 7.673], [9.492, 0.499, 0.967], [7.134, 4.903, 5.095], [10.466, 9.347, 5.394], [9.907, 6.592, 0.312], [4.736, 1.203, 9.217], [0.195, 8.837, 7.923], [2.629, 3.443, 2.305], [1.626, 0.824, 1.118], [9.416, 3.979, 3.557]], "Sn": [[3.312, 4.698, 5.644], [5.693, 9.605, 1.32], [10.794, 4.817, 4.754], [3.29, 10.504, 5.442], [7.492, 8.16, 7.658], [4.707, 2.411, 7.405], [3.016, 8.194, 0.463], [3.212, 1.123, 10.667], [8.736, 8.605, 4.72], [7.37, 3.872, 3.473], [6.07, 10.669, 8.84], [8.243, 0.889, 2.48], [8.167, 7.56, 0.084], [4.582, 3.64, 1.102], [2.809, 4.873, 9.591], [6.28, 5.242, 9.094], [7.182, 0.47, 5.576]]}}, "run_times": ["melt and quench on the learned potential PET-MAD-S 1.6 (with VASP's single points, to correct its pressure), 6 runs (101 atoms): 3,092 to 12,547 s each on 16 vCPUs (AMD EPYC, Intel Xeon).", "r²SCAN+rVV10 relaxation in VASP, 6 runs (101 atoms): 1,008 to 3,646 s each on 16 vCPUs (AMD EPYC, Intel Xeon).", "r²SCAN response to a field in VASP, 4 runs (101 atoms): 2,150 to 4,264 s each on 16 vCPUs (AMD EPYC).", "r²SCAN+rVV10 force constants in VASP, 4 runs (101 atoms): 1,771 to 2,055 s each on 16 vCPUs (AMD EPYC, Intel Xeon).", "r²SCAN+rVV10 elastic constants in VASP, 5 runs (101 atoms): 2,351 to 4,237 s each on 16 vCPUs (AMD EPYC, Intel Xeon).", "HSE06 levels in VASP, 4 runs (101 atoms): 262 to 417 s each on 16 vCPUs (AMD EPYC, Intel Xeon).", "r²SCAN optical spectrum in VASP, 4 runs (101 atoms): 1,159 to 2,018 s each on 16 vCPUs (AMD EPYC, Intel Xeon).", "r²SCAN+rVV10 elastic constants in VASP, with no result: 2,233 s on 16 vCPUs (AMD EPYC)."]}